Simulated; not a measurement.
{"formula": "BaCaMgTe3", "space_group": "Cmcm", "property": "effective masses", "method": {"name": "r²SCAN+rVV10 without spin–orbit coupling or phonons, as the bare bands' conductivity masses, averaged over each edge's carriers at 300 K", "program": "The DFT code and BoltzTraP2 26.3.1", "known_error": "In our tests against HSE06 with spin–orbit coupling, r²SCAN's mean masses were 8% off for the electrons of 12 semiconductors and 13% off for the holes of nine, which were mostly too light."}, "notes": ["A carrier's mass is the harmonic mean over directions.", "The distance to the next band is the least at one k-point, among the states within 0.1 eV of the edge.", "Spin–orbit coupling on its heavy atoms can change the masses markedly.", "Coordinates of k are in the reciprocal axes of the conventional cell.", "The remaining notes are on the crystal's structure and ground state.", "The gap in r²SCAN+rVV10 is typically 20 to 30% too narrow, by our tests.", "With spin–orbit coupling a gap in r²SCAN+rVV10 is usually too narrow, so it needn't be nearer the real one than the gap without."], "values": {"electron_mass_mₑ": 0.44, "electron_masses_by_direction_mₑ": {"along a": 0.28, "along b": 0.56, "along c": 0.67}, "electron_density_of_states_mass_mₑ": 0.46, "effective_density_of_conduction_states_at_300_K_per_cm3": 7.9e+18, "conduction_bottom_at": "zone-boundary point k = (0, 1, 0)", "distance_to_the_next_conduction_band_eV": 0.43, "hole_mass_mₑ": 0.68, "hole_masses_by_direction_mₑ": {"along c": 0.31, "along a": 1.3, "along b": 2.8}, "hole_density_of_states_mass_mₑ": 0.98, "effective_density_of_valence_states_at_300_K_per_cm3": 2.4e+19, "valence_top_at": "Γ", "distance_to_the_next_valence_band_eV": 0.02}, "structure": {"cell": {"a": 4.603, "b": 15.197, "c": 11.706}, "sites": [["Ba", "4c", 0, 0.247, 0.25], ["Ca", "4a", 0, 0, 0], ["Mg", "4c", 0, 0.5295, 0.25], ["Te", "4c", 0, 0.9222, 0.25], ["Te", "8f", 0, 0.3612, 0.563]], "relaxed_in": "r²SCAN+rVV10", "starting_structure": "a calculated one from the Open Quantum Materials Database"}, "ground_state": {"method": "r²SCAN+rVV10", "program": "dft", "energy_above_hull_meV_per_atom": 24, "magnetic_order": "none"}, "run_times": {"this_property": ["r²SCAN+rVV10 single point with band energies, 6 runs (12 atoms, 24 k-points): from 9 s (bands at 34 k-points) to 27 s (bands at 320 k-points) on 16 vCPUs (AMD EPYC), summing to 2.0 min.", "BoltzTraP2, band interpolation and Boltzmann transport (12 atoms, 7 bands, 623 irreducible k-points): 13 s on 4 vCPUs (AMD EPYC).", "Together these used 33 vCPU-minutes."]}}